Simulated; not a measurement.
{"formula": "Ge3N4", "space_group": "Fd-3m", "property": "point defect", "of": {"defect": "P on N's site"}, "method": {"name": "r²SCAN supercell at one k-point, searched from several starting structures in PBEsol, relaxed in VASP, given its energies by single points in our DFT code, corrected for its size, and set against HSE06's band edges", "program": "VASP 6.6.1 for the supercells' structures, with our DFT code for their energies, our DFT code for the band edges and the permittivity, and pydefect 0.10.1 for the correction", "known_error": "This sort of defect wasn't checked systematically, but donors' levels deeper than 0.1 eV were 0.4 eV from measured ones on average, and anion vacancies' 0.6 eV; formation energies were 0.5 eV off for Schottky and Frenkel pairs, nearly all in halides, and a like calculation of neutral oxygen vacancies was 0.8 eV off. All those tests but the oxygen vacancies' had VASP's energies for the supercells, and not our DFT code's. The cells weren't relaxed again in our DFT code, which would usually change the energies only slightly. A capture's relaxation and emission peak are more sensitive to that."}, "notes": ["The remaining notes are on the crystal's structure and ground state.", "The gap in r²SCAN is typically 20 to 30% too narrow, by our tests."], "caution": "Some of these results are doubtful; see the notes after them.", "structure": {"origin_choice": 2, "cell": {"a": 8.215}, "sites": [["Ge", "8a", 0.125, 0.125, 0.125], ["Ge", "16d", 0.5, 0.5, 0.5], ["N", "32e", 0.2581, 0.2581, 0.2581]], "relaxed_in": "r²SCAN", "starting_structure": "a calculated one from the Materials Project"}, "values": {"host_band_gap_eV": 3.44, "stable_charges": [4, 0, -2], "further_charges_may_be_stable": true, "transition_levels": [{"charges": "+4/0", "above_valence_band_eV": 1.22, "below_conduction_band_eV": 2.22}, {"charges": "0/-2", "above_valence_band_eV": 3.41, "below_conduction_band_eV": 0.03}], "formation_energy_with_fermi_level_at_valence_band_top_eV": {"+4": -0.09, "+3": 1.4, "+2": 2.75, "+1": 3.59, "0": 4.77, "-1": 8.27, "-2": 11.59}, "formation_energy_with_fermi_level_in_mid_gap_eV": 4.77, "growth_for_these_energies": {"chemical_potentials_from_elements_at_0_K_eV": {"P": -0.96, "N": -0.1}, "in_equilibrium_with": ["elemental Ge", "solid P₃N₅ from the Materials Project"]}, "capture_of_a_carrier": {"charge_before": 4, "captures": "electron", "zero_phonon_line_eV": 1.95, "relaxation_energy_eV": 0.76, "mean_phonon_energy_meV": 64, "huang_rhys_factor": 11.8, "classical_barrier_to_nonradiative_capture_eV": 0.47, "emission_peak_if_radiative_eV": 1.2, "emission_width_at_300_K_eV": 0.56}}, "ground_state": {"method": "r²SCAN", "program": "our DFT code", "energy_above_hull_meV_per_atom": 108, "magnetic_order": "none"}, "notes_on_the_results": {"notes": ["Charges from +4 to −2 were calculated, in a supercell of 84 atoms whose images lie 10.1 Å apart. There, at one mean-value k-point, away from Γ, VASP relaxed 22 defect structures with PBEsol, and then, with r²SCAN, the best at each charge that the defect held. A relaxation stops, often at its first step in the second functional, once it is predicted to gain under 4 meV more in the first or 8 meV in the second, and that gain is counted. One that runs out of steps may have up to 50 meV left. The size correction (after Kumagai and Oba) uses a static permittivity of 14.8.", "Aligned by the mean electrostatic potential, HSE06's valence-band top lies 0.55 eV below r²SCAN's, and its conduction-band bottom 0.21 eV above r²SCAN's, whose gap is 2.68 eV with the supercell's settings. Unless it is said below, a deep level stays put while those edges move, so its depth changes by that edge's shift.", "The formation energies and levels are from single points in our DFT code with r²SCAN, at the same k-point, on the structures that VASP relaxed: the perfect cell's and the defect's at charges of +4, +3, +2, +1, 0, −1 and −2, and also as the trapped hole distorts it. The elements' energies are our DFT code's too, as the chemical potentials are. The structures, the spins, the orbitals that decide which states count and the relaxation that follows a capture are VASP's. So are r²SCAN's own gap and band edges above.", "The level (+4/0) takes more than one electron at once (negative U), and there the charge +3 lies 0.27 eV higher, +2 lies 0.41 eV higher and +1 lies 0.03 eV higher. The level (0/−2) takes more than one electron at once, but there the charge −1 lies 0.09 eV higher, so near that a negative U isn't shown.", "At a charge of 0, it has 4 Ge at 2.13 to 2.19 Å, where N had 4 Ge at 1.89 to 1.99 Å. At a charge of −2, it has 4 Ge at 2.22 to 2.36 Å, where N had 4 Ge at 1.89 to 1.99 Å, and lies 0.3 Å off the site, and one Ge atom has moved 0.8 Å away from the defect's site. At a charge of +4, it has 2 N at 1.74 Å, where N had 4 Ge at 1.89 to 1.99 Å (of which 4 Ge are now 2.22 to 3.31 Å away), and lies 1.1 Å off the site.", "By these energies the crystal can't form from N₂ at 1000 K and 1 bar (−1.03 eV for N), so the growth that needs the least of that gas is taken, whether or not it is the best.", "At a charge of +4 the defect can capture an electron from the conduction-band bottom, which frees 1.95 eV. The atoms then move, by 2.5 amu^½ Å in mass-weighted distance, and give 0.76 eV to phonons, so the emission peaks at 1.20 eV. Of that relaxation, 0.15 eV is the correction for the cell's size, mostly for the ions' polarisation beyond it. The motion and its forces are only those within the cell. By the forces that set off that motion, the phonons' mean energy is 64 meV, and so the Huang–Rhys factor is 12. That makes the band 0.52 eV wide at half its height in the cold, and 0.56 eV at 300 K. The two states' parabolas cross 0.47 eV up, which is the classical barrier to capture without light. Any error in HSE06's gap passes into these energies. This capture is at the level (+4/+3), 1.49 eV above the valence-band top and 1.95 eV below the conduction-band bottom. That isn't among the levels above, since the state at a charge of +3 misses being stable by 0.27 eV where it comes nearest. In that state, with one unpaired electron and 78% of the atoms' spin on two Ge and five N, it has 2 N at 1.80 Å, where N had 4 Ge at 1.89 to 1.99 Å (of which 4 Ge are now 2.26 to 3.32 Å away), and lies 1.2 Å off the site. Stiff modes rule the phonons' mean energy, so the Huang–Rhys factor is a lower bound. In our tests in GaN, this method's emission peaks were 0.15 to 0.9 eV too low.", "That near the conduction-band bottom, and at so high a charge, (0/−2) may not lie in the gap at all, given the error of the correction for the cell's size.", "With the Fermi level less than 0.02 eV above the valence-band top its energy is below zero, so it would form until it had pushed the Fermi level back.", "The size correction reaches 2.4 eV, so the energy at a charge of +4 is less sure. The level (0/−2) lies inside r²SCAN's own conduction band, and would leave the gap if it moved with that edge to HSE06's. No charge more positive than +4 was calculated, though it may reach one, so a level may be missing, and the formation energy too high. An electron that might trap itself beside it wasn't sought. Only the nearest neighbours are listed, so longer bonds may be left out. HSE06 often makes so wide a gap too narrow, by a few tenths of an eV or, in the widest, by over 2 eV, so levels may lie further from one edge or both than is given, and one just inside the true gap may be missed. The edges' error also passes into the formation energies of charged states, and of those with a shallow or localised carrier.", "The remaining notes are on the crystal's structure and ground state.", "The crystal lies 108 meV per atom above another structure of this formula, one from the Materials Project in space group P31c."]}, "run_times": {"this_property": ["Our DFT code, r²SCAN single point, 10 runs: from 5 s (14 atoms, 4×4×4 k-mesh) to 58 s (84 atoms, 1 k-point, spin-polarised, charged cell) on 4 vCPUs, summing to 4.7 min.", "Our DFT code, HSE06 single point with band energies (14 atoms, 4×4×4 k-mesh, bands at 1 k-point): 16 s on 16 vCPUs (AMD EPYC).", "Our DFT code, r²SCAN single point with band energies, 2 runs (14 atoms, 5×5×5 k-mesh): 6 s (bands at 4 k-points) and 11 s (bands at 16 k-points) on 4 vCPUs.", "Our DFT code, r²SCAN DFPT Γ-point phonons, permittivity and Born charges with their ground state (14 atoms, 5×5×5 k-mesh, further k-points of its own for the field's response): 42 s on 4 vCPUs (AMD EPYC 9R45).", "pydefect, finite-size charge corrections, 35 runs: 2 to 3 s each on 4 vCPUs, summing to 76 s.", "Its runs, timed or not, include those on the perfect crystal, and any on an element, but not those behind its hull of competing phases."]}}